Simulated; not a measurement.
{"step": "the O vacancy + H₂ → 2 H on its cations", "site": "a vacancy of O", "place": "0.5 Å into the amorphous In₂O₃ from interface 2, amorphous In₂O₃ over amorphous HfO₂", "stack": "amorphous HfO₂ on amorphous In₂O₃", "series": ["the reactions of one O vacancy (at O189, a vacancy of O) in a stack of amorphous HfO₂ on amorphous In₂O₃, by the reagent", "the step the O vacancy + H₂ → 2 H on its cations, at the O vacancy of amorphous In₂O₃ in a stack of amorphous HfO₂ on amorphous In₂O₃, by its depth at interface 2, amorphous In₂O₃ over amorphous HfO₂"], "model": "The clean cell has 250 atoms and is 11.0 × 11.0 Å in the plane. It repeats 14 Å of amorphous In₂O₃ and 12 Å of amorphous HfO₂, with no vacuum. The periodic stack has 14 Å of amorphous In₂O₃ and 12 Å of amorphous HfO₂, with two abrupt interfaces and no hydrogen. Both glasses were melted and quenched together, with walls to keep their cations from mixing, on the learned potential NEP89, and then annealed on the learned potential PET-MAD, while a restraint kept the layers from polarising along the normal. This one was chosen from 8 that r²SCAN relaxed, by their energies, gaps, built-in fields and odd coordinations. r²SCAN aged it by keeping whichever of 420 local disturbances lowered it without ordering the glass further, and relaxed its atoms and its period at a fixed area. It is one model of many possible local structures.", "method": "Plane-wave PAW DFT in our DFT code, with waves that fade out about a cutoff of 510 eV and end at 561, the one k-point (¼, ¼, ¼) and 0.01 eV of Gaussian smearing. A model of springs sketched routes for this step, with its possible partners and the sides from which they meet. A learned potential followed those, and proposed 2 routes. The meta-GGA r²SCAN took a single point at each one's top, and relaxed the ends of each, with all atoms free in a fixed lattice. It ran a climbing-image nudged elastic band of five inner images on 1 of them. The screened hybrid HSE06 then relaxed that route's ends and band again. The values in the double range-separated hybrid HISS are single points on HSE06's structures. The values in r²SCAN+rVV10 and the GGA RPBE are single points on r²SCAN's structures. The periodic images of each stage's fitted dipole are removed by this study's own model of layered dielectrics. Every functional's start, top and end were solved with a search for lower electronic states. This is one step at one site of one model, and another mechanism can be lower. The energies have no vibrations, tunnelling or temperature.", "known_errors": "Against 10 measured activation energies of H₂'s reaction with dangling bonds and of the H's loss, with zero-point terms, HSE06 was 0.35 eV off on average (16% of their size). That missed our marks, but beat predicting no change between like cases. The others' mean misses were: HISS 0.36 eV (17%), r²SCAN 0.39 eV (18%). At the Si and Ge of a channel, its barriers counted from H₂ in the gas were on average 0.33 eV too low (21%), and its energies to free an H atom 0.48 eV too high (18%). Some of the measured barriers count from H₂ dissolved in the oxide, which could move that first error by 0.1 eV (6%) either way. Those are all in Si, SiGe, SiC or SiO₂, and no other material's, passivant's or step's energy was checked. In 162 cases drawn at random, a wider search from another seed found a top over 0.1 eV lower in r²SCAN for 11, by up to 1.05 eV (65% of its barrier). In 124 cases, VASP's r²SCAN barrier on the same structures differed by 0.01 eV on average (0.9%). A site alone was relaxed once from the clean stack's structure, with no search for lower forms. ", "notes": ["In HSE06 an atom over 5 Å away moves by over 0.4 Å between the ends, so the energies may include a change in the stack itself.", "The two paths differ in whether In13–O90, In35–O101, In38–O126, In13–O174, In17–O126, In35–O216 and In46–O225 change, so some of the functionals' spread may come from that.", "In HSE06, HISS, r²SCAN, r²SCAN+rVV10 and RPBE the start has two electrons in the stack's own bands, or on atoms further from the site. Its energy then may depend on this thin cell, so no barrier or reaction energy uses it."], "conventions": "The reaction energy is the end's less the start's. Each is this route's own local minimum, with the reactants or the products side by side, and their lowest form can lie well under it. Atoms keep their numbers in the clean stack, but for added ones and the site's own H, which follow those, and z runs across the layers. Each near atom is given in one periodic image, so a bond may cross the cell's edge. An IAO charge is an atom's charge in our DFT code's intrinsic atomic orbitals.", "bonds_in_HSE06": {"broken": ["In6–O195", "In13–O90", "In33–O80", "In33–O184", "In35–O101", "In38–O126", "In42–O209", "Hf138–O216", "H251–H252"], "formed": ["In2–O216", "In13–O174", "In17–O126", "In33–H251", "In35–O216", "In37–O80", "In42–O81", "In46–O225", "Hf138–H252", "Hf148–H252", "Hf151–O179"]}, "reverse_barrier_eV": {"HSE06": 0.48, "HISS": 0.68}, "paths": {"HSE06": {"distance_along_it_angstrom": [0.0, 1.11, 1.96, 3.14, 4.05, 4.99, 6.18], "uncorrected_energy_eV": [0.0, 0.25, 0.45, 0.42, 0.4, 0.57, 0.09], "lengths_angstrom": {"In2–O216": [3.59, 3.42, 3.16, 2.38, 2.35, 2.34, 2.42], "In6–O195": [2.42, 2.47, 2.46, 2.51, 2.61, 2.57, 2.9], "In13–O90": [2.2, 2.21, 2.23, 2.25, 2.88, 2.89, 2.9], "In13–O174": [2.83, 2.88, 2.85, 2.83, 2.23, 2.23, 2.22], "In17–O126": [2.61, 2.53, 2.48, 2.46, 2.31, 2.31, 2.3], "In33–O80": [2.23, 2.54, 3.14, 3.59, 3.64, 3.67, 3.36], "In33–O184": [2.27, 2.66, 3.11, 3.42, 3.45, 3.41, 3.17], "In33–H251": [2.49, 2.41, 2.35, 2.3, 2.27, 2.01, 1.76], "In35–O101": [2.26, 2.31, 2.39, 2.28, 2.28, 2.37, 2.65], "In35–O216": [2.55, 2.42, 2.31, 2.47, 2.49, 2.4, 2.24], "In37–O80": [2.78, 2.62, 2.33, 2.25, 2.25, 2.28, 2.27], "In38–O126": [2.38, 2.46, 2.53, 2.56, 2.91, 2.92, 2.93], "In42–O81": [2.69, 2.64, 2.65, 2.72, 2.6, 2.34, 2.28], "In42–O209": [2.35, 2.31, 2.34, 2.35, 2.44, 2.62, 2.69], "In42–H251": [2.68, 2.8, 2.94, 3.05, 2.92, 2.73, 2.28], "In46–O225": [2.84, 2.64, 2.56, 2.52, 2.41, 2.4, 2.37], "Hf138–O216": [2.38, 2.56, 2.88, 3.33, 3.35, 3.45, 3.58], "Hf138–H252": [2.88, 2.68, 2.5, 2.12, 2.07, 1.94, 1.87], "Hf148–H252": [3.33, 3.13, 2.98, 2.72, 2.61, 2.33, 1.95], "Hf151–O179": [3.42, 3.37, 3.35, 3.19, 3.05, 2.45, 2.24], "H251–H252": [0.76, 0.76, 0.77, 0.77, 0.77, 0.97, 1.84]}}}, "rates": {"about": "Estimates as (kT/h) exp(−barrier/kT), with any zero-point term above, and with no entropy or tunnelling. They are for atoms that already lie as at that end, so the supply of a reactant isn't in them. A barrier under 0.15 eV has none, nor has a path with no top between its ends, or an end that is held or that lies over a dip. The isotope ratio is from the harmonic partition functions of the modes above. An error of 0.1 eV is a factor of 18 at 125 °C, and of 6 at 400 °C.", "reverse at 125 °C": {"log10_per_second": {"HSE06": 7.4, "HISS": 4.9}, "spread_in_decades": 5.4, "rate_over_that_with_D_for_every_moving_H": 1.4}, "reverse at 400 °C": {"log10_per_second": {"HSE06": 9.9, "HISS": 8.4}, "spread_in_decades": 3.2, "rate_over_that_with_D_for_every_moving_H": 1.2}}, "electrons_in_HSE06": {"gap of amorphous In₂O₃, eV": 2.04, "start": {"iao_charges": {"H251": 0.03, "H252": 0.05, "Hf138": 1.59, "In33": 1.2, "In42": 1.2}}, "top": {"iao_charges": {"H251": 0.02, "H252": -0.13, "Hf138": 1.49, "In33": 0.79, "In42": 1.15}, "localised orbitals over the valence edge of amorphous In₂O₃": [{"eV": 1.78, "spin": "both", "filling": 1.0, "largest_shares": {"In33": 0.19, "H252": 0.17, "H251": 0.16, "O92": 0.05}}]}, "end": {"iao_charges": {"H251": -0.18, "H252": -0.23, "Hf138": 1.49, "In33": 1.04, "In42": 1.18}, "localised orbitals over the valence edge of amorphous In₂O₃": [{"eV": 0.33, "spin": "both", "filling": 1.0, "largest_shares": {"H252": 0.27, "H251": 0.12, "O227": 0.1, "O179": 0.08}}]}}, "ends_in_HSE06": {"start": [{"atom": "H251", "bonds_angstrom": {"H252": 0.756}}, {"atom": "H252", "bonds_angstrom": {"H251": 0.756}}, {"atom": "Hf138", "bonds_angstrom": {"O211": 1.999, "O65": 2.042, "O179": 2.053, "O215": 2.075, "O184": 2.312, "O216": 2.381}}, {"atom": "In33", "bonds_angstrom": {"O110": 2.095, "O101": 2.135, "O182": 2.226, "O80": 2.232, "O184": 2.267}}, {"atom": "In42", "bonds_angstrom": {"O234": 2.083, "O248": 2.099, "O92": 2.122, "O94": 2.189, "O209": 2.347}}], "end": [{"atom": "H251", "bonds_angstrom": {"In33": 1.76}}, {"atom": "H252", "bonds_angstrom": {"Hf138": 1.872, "Hf148": 1.951}, "bond_angles_degrees": [116.8]}, {"atom": "Hf138", "bonds_angstrom": {"H252": 1.872, "O211": 1.995, "O65": 2.056, "O215": 2.07, "O184": 2.174, "O179": 2.231}}, {"atom": "In33", "bonds_angstrom": {"H251": 1.76, "O110": 2.06, "O101": 2.16, "O182": 2.217}, "bond_angles_degrees": [95.9, 97.3, 112.0, 112.4, 113.4, 126.4]}, {"atom": "In42", "bonds_angstrom": {"O248": 2.098, "O234": 2.125, "O92": 2.17, "O94": 2.253, "O81": 2.283}}]}, "near_atoms_in_HSE06_angstrom": {"start": {"H252": [-0.5, 1.04, 0.41], "H251": [-0.55, 0.7, 1.09], "Hf138": [1.89, -0.47, 0.94], "O227": [-0.01, 0.94, -1.88], "O179": [0.53, -1.52, -0.18], "Hf148": [-0.07, -1.12, -2.09], "O81": [-1.99, -0.36, -1.35], "O65": [2.43, 0.94, -0.43], "O211": [0.68, -0.77, 2.5], "O94": [-2.0, -1.85, 1.31], "In33": [0.0, 2.95, 2.01], "In42": [-3.13, 0.0, 1.06], "O184": [1.83, 1.61, 1.93], "Hf170": [-1.96, 1.72, -1.86], "O103": [1.92, -0.77, -2.63], "Hf168": [1.9, 1.26, -2.45], "O242": [-1.02, 3.32, -0.91], "O234": [-3.3, 1.63, -0.23], "O215": [3.19, -1.96, 0.31], "O92": [-2.99, 1.64, 2.41], "O182": [1.36, 3.97, 0.57], "O101": [-0.31, 1.89, 3.84], "In35": [1.52, 0.55, 3.92], "Hf151": [2.91, -3.89, -0.81], "O110": [-1.67, 4.12, 1.52], "O248": [-4.83, -1.19, 0.77], "O209": [-3.77, -0.81, 3.17], "O195": [3.77, -2.68, -2.24], "In36": [-3.88, -2.77, 1.78], "In6": [4.84, -1.06, -0.79], "O216": [3.41, -0.72, 2.76], "In25": [1.14, -5.13, 1.75], "O80": [0.96, 4.45, 3.36], "In37": [1.7, -4.47, 5.05], "In2": [3.63, -1.94, 6.13], "In46": [-4.0, 0.61, 10.0], "O126": [-2.88, -1.7, -11.54], "O225": [-2.82, -0.92, 12.08], "O174": [4.2, 3.71, -11.16], "In38": [-1.53, -3.24, -12.75], "In17": [-4.33, -0.04, -12.94], "O90": [-3.6, -3.97, -13.08], "In13": [-5.03, 5.45, -12.53]}, "top, those over 0.1 Å from the start": {"H252": [0.0, 0.0, 0.0], "H251": [-0.3, 0.69, 0.61], "Hf138": [1.74, -0.46, 0.72], "O227": [-0.12, 1.01, -2.03], "O179": [0.9, -2.09, -0.48], "O81": [-2.03, -0.31, -1.25], "O65": [2.34, 1.03, -0.55], "O211": [0.88, -0.97, 2.44], "O94": [-1.87, -1.89, 1.32], "In33": [-0.9, 2.31, 1.64], "In42": [-2.92, 0.01, 0.9], "O184": [2.32, 1.22, 1.94], "O103": [1.83, -0.68, -2.69], "Hf168": [1.79, 1.34, -2.53], "O242": [-1.11, 3.39, -0.92], "O234": [-3.32, 1.75, -0.22], "O215": [3.32, -1.77, 0.51], "O182": [1.42, 3.88, 0.59], "O101": [-0.26, 1.78, 3.77], "In35": [1.68, 0.44, 3.84], "Hf151": [2.69, -3.74, -0.77], "O110": [-1.85, 4.14, 1.48], "O248": [-4.68, -1.11, 0.83], "O209": [-3.61, -0.83, 3.28], "O195": [3.67, -2.57, -2.2], "In6": [4.9, -0.94, -0.65], "O216": [3.57, -1.02, 3.6], "In25": [1.13, -5.34, 1.82], "O80": [1.11, 4.59, 3.69], "In37": [1.75, -4.66, 5.01], "In2": [3.64, -1.94, 5.74], "In46": [-3.86, 0.46, 10.13], "O126": [-3.04, -1.44, -11.53], "O225": [-2.87, -0.78, 11.93], "O174": [4.23, 3.82, -11.18], "In38": [-1.37, -3.41, -12.9], "O90": [-3.42, -3.81, -13.06], "In13": [-5.35, 5.24, -12.14]}, "end, those over 0.1 Å from the start": {"H252": [0.08, -0.26, -0.24], "H251": [-0.7, 0.96, 0.9], "Hf138": [1.7, -0.53, 0.64], "O227": [-0.16, 1.02, -2.09], "O179": [0.99, -2.3, -0.51], "Hf148": [-0.13, -1.12, -1.98], "O81": [-2.09, -0.3, -1.25], "O65": [2.34, 1.01, -0.57], "O211": [0.94, -1.02, 2.42], "O94": [-1.8, -1.91, 1.33], "In33": [-0.51, 2.55, 1.63], "In42": [-2.79, 0.07, 0.89], "O184": [2.32, 1.13, 1.91], "Hf170": [-2.03, 1.79, -1.9], "O103": [1.79, -0.72, -2.65], "Hf168": [1.76, 1.3, -2.54], "O234": [-3.33, 1.78, -0.24], "O215": [3.36, -1.76, 0.49], "O182": [1.25, 3.66, 0.87], "O101": [-0.25, 1.89, 3.67], "In35": [1.88, 0.31, 3.81], "Hf151": [2.66, -3.78, -0.77], "O110": [-1.83, 4.13, 1.49], "O248": [-4.56, -1.06, 0.85], "O209": [-3.55, -0.85, 3.3], "O195": [3.6, -2.7, -2.26], "In36": [-3.76, -2.72, 1.81], "In6": [4.97, -0.82, -0.54], "O216": [3.65, -1.04, 3.6], "In25": [1.15, -5.36, 1.87], "O80": [1.12, 4.59, 3.75], "In37": [1.79, -4.66, 5.03], "In2": [3.74, -2.0, 5.82], "In46": [-3.83, 0.46, 10.14], "O126": [-3.05, -1.43, -11.54], "O225": [-2.88, -0.77, 11.92], "O174": [4.22, 3.82, -11.18], "In38": [-1.37, -3.41, -12.9], "O90": [-3.43, -3.81, -13.06], "In13": [-5.36, 5.24, -12.13]}}, "run_times": ["r²SCAN relaxation in our DFT code (250 atoms): 114 s on 16 vCPUs (AMD EPYC).", "r²SCAN single point with a search for lower states in our DFT code, 5 runs (249 to 251 atoms): 163 to 258 s each on 32 vCPUs (AMD EPYC, Intel Xeon).", "sketches of the reaction's routes from a model of springs: 5 s on 2 vCPUs (AMD EPYC).", "searches for saddles and their ends with a learned potential, and not DFT (251 atoms): 54 s on one shared H100.", "r²SCAN single point in our DFT code, 2 runs (251 atoms): 65 to 69 s each on 16 vCPUs (AMD EPYC).", "r²SCAN relaxation of a reaction's end in our DFT code, 5 runs (249 to 251 atoms): 127 to 467 s each on 16 vCPUs (AMD EPYC, Intel Xeon).", "r²SCAN elastic band in our DFT code (251 atoms): 906 s on 32 vCPUs (AMD EPYC).", "HSE06 relaxation in our DFT code (250 atoms): 29 s on one H200.", "HSE06 single point with a search for lower states in our DFT code, 5 runs (249 to 251 atoms): 55 to 66 s each on one H200.", "HSE06 relaxation of a reaction's end in our DFT code, 3 runs (249 to 251 atoms): 21 to 28 s each on one H200.", "HSE06 elastic band in our DFT code (251 atoms): 202 s on one H200.", "HISS single point with a search for lower states in our DFT code, 5 runs (249 to 251 atoms): 74 to 92 s each on one H200.", "RPBE single point with a search for lower states in our DFT code, 5 runs (249 to 251 atoms): 77 to 138 s each on 32 vCPUs (AMD EPYC, Intel Xeon).", "r²SCAN+rVV10 single point with a search for lower states in our DFT code, 5 runs (249 to 251 atoms): 102 to 206 s each on 32 vCPUs (AMD EPYC, Intel Xeon).", "r²SCAN displacements of hydrogen in our DFT code, 3 runs (251 atoms): 416 to 590 s each on 16 vCPUs (AMD EPYC, Intel Xeon)."]}